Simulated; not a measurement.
{"formula": "LaNiSn", "space_group": "P-62m", "property": "Mössbauer parameters", "of": {"nucleus": "119Sn"}, "method": {"name": "r²SCAN", "program": "dft", "known_error": "In our tests its isomer shifts missed 27 measured ones by 0.12 mm/s on average, and its splittings were typically a quarter off, and too large for tin(II)."}, "notes": ["The parameters are for atoms at rest. Velocities are for the γ ray of 23.87 keV. The splitting has the sign of eQVzz, for the excited level's tabulated quadrupole moment Q of −132 mb (Stone, IAEA, INDC(NDS)-0833, 2021).", "The isomer shift is against CaSnO₃ or SnO₂, from the density at the nucleus by a straight line that is fitted to the measured shifts of 27 sites. How well it ranks similar crystals hasn't been tested.", "Spin–orbit coupling is left out, which can move the gradients at and beside Sn. In our tests it moved some heavy elements' by next to nothing, and Bi's in Bi₂Se₃ by over half."], "caution": "The crystal's structure or ground state is in some doubt; see the notes after the results.", "structure": {"cell": {"a": 7.484, "c": 4.108}, "sites": [["La", "3f", 0.4168, 0, 0], ["Ni", "1a", 0, 0, 0], ["Ni", "2d", "1/3", "2/3", 0.5], ["Sn", "3g", 0.7559, 0, 0.5]], "relaxed_in": "r²SCAN", "starting_structure": "a calculated one from the Open Quantum Materials Database"}, "values": {"sites": {"Sn": {"isomer_shift_mm_per_s": 1.82, "quadrupole_splitting_mm_per_s": -0.75, "Vzz_1e21_V_per_m2": 9.03, "asymmetry": 0.02, "Vzz_axis": "at right angles to c"}}}, "ground_state": {"method": "r²SCAN", "program": "dft", "energy_above_hull_meV_per_atom": 14, "magnetic_order": "none"}, "notes_on_the_results": {"notes": ["By Löwdin's projections, Sn's valence shell holds 1.37 s and 2.95 p electrons, of which the p orbital along the axis of Vzz holds 0.90 electrons, and the two across it 1.03 each on average. These counts move charge from anions to cations, so they compare only between sites with like neighbours, and to about 0.03 electron. In our tests an imbalance of under 0.2 electron followed the gradient poorly. In a few test crystals an s electron was worth about +3.6 mm/s of shift, and a p electron −0.4.", "The remaining notes are on the crystal's structure and ground state.", "Another structure of this formula, one from the Materials Project in space group Pnma, lies 12 meV per atom below the crystal."]}, "run_times": {"this_property": ["r²SCAN single point with electric field gradients (9 atoms, 2,420 k-points): 29 s on 16 vCPUs (AMD EPYC).", "r²SCAN single point with electric field gradients (9 atoms, 1,296 k-points): 59 s on 4 vCPUs (AMD EPYC).", "r²SCAN single point (9 atoms, 588 k-points): 55 s on 4 vCPUs (AMD EPYC).", "Together these used 15 vCPU-minutes."]}}